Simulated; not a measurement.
{"formula": "K4NaMg3F12", "space_group": "Im-3m", "property": "magnetic ground state among collinear orders", "method": {"name": "r²SCAN", "program": "dft", "known_error": "On oxides and halides that come out as metals without a U in our tests, it told rightly whether a magnet has a net moment or is an antiferromagnet in 25 of 44, and gave moments to 32 of 38 that have no magnetic order. Its competing phases and elements may have used any of our builds. Put on one zero, their energies agreed within 0.13 meV per atom in nine of ten, but about one magnetic run in fifty ended in another state."}, "notes": ["The moments are spins alone, and a site's is that within a sphere whose radius is about 0.4 of its atom's shortest bond.", "A label such as F1 counts that element's sites, in the structure's order.", "Without a U, r²SCAN can turn an insulating oxide or halide with moments into a metal.", "r²SCAN can give a metal moments that are too large, or that the real one lacks, and can choose the wrong order."], "caution": "Some of these results are doubtful; see the notes after them.", "structure": {"cell": {"a": 8.124}, "sites": [["K", "8c", 0.25, 0.25, 0.25], ["Na", "2a", 0, 0, 0], ["Mg", "6b", 0, 0.5, 0.5], ["F", "12d", 0.25, 0, 0.5], ["F", "12e", 0.2658, 0, 0]], "relaxed_in": "r²SCAN", "starting_structure": "a calculated one from the Alexandria database"}, "values": {"magnetic_order": "ferromagnetic", "kind_of_order_is_decided_in_this_method": false, "net_moment_μB_per_formula_unit": 1.0, "magnetisation_T": 0.043, "site_moments_μB": {"F1": 0.06, "F2": 0.1}, "spin_polarisation_at_fermi_level_percent": -98, "whole_band_gap_of_the_insulating_spin_eV": 8.37, "list_of_orders": [{"order": "parallel spins", "energy_meV_per_magnetic_atom": 0}, {"order": "no moments", "energy_meV_per_magnetic_atom": 3.5}]}, "ground_state": {"method": "r²SCAN", "program": "dft", "energy_above_hull_meV_per_atom": 40}, "notes_on_the_results": {"notes": ["By their coarse meshes of k-points, the list's energies can be several meV off.", "The polarisation is averaged over about 0.1 eV, and is negative since it favours the minority spin.", "The magnetic order is undecided, since the lowest states are too close to rank with confidence. One of them has no moments, and the values are for another.", "No state is clearly lower than this one, of those found from seven collinear starts. The list's distances and energies, per F, are from rougher runs with fewer k-points, on the structure relaxed from parallel spins. With the full k-points, and relaxed only where that promised a gain, the best other state lies 3.4 meV per F higher. One rougher run, whose opposed spins are slight within the atomic spheres, ended 0.8 meV per F above parallel spins, and isn't counted among the other states.", "The ground state's Fermi level lies less than 0.1 eV below a gap of about 8.1 eV, with 1 hole between them for every 20 atoms. A functional without exact exchange, or a high symmetry, can spread out a carrier that the real crystal traps. It is a half-metal, with its gap in the majority spin."]}}